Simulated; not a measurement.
{"formula": "Na2CeUS4", "space_group": "P2/m", "property": "orbital make-up of the electronic states", "method": {"name": "r²SCAN, with Löwdin's projections of the states", "program": "our DFT code", "known_error": "In our tests on 61 crystals, our DFT code and VASP agreed within 0.05 eV on a centre and 1 point on a share nine times in ten, but another choice of orbitals often changes a share by 10 to 60% of itself, and typically moves a centre by 0.1 eV, or by 0.3 for an early metal's d and 0.7 for a metal's p."}, "notes": ["Our DFT code projects the states on free atoms' orbitals, made orthogonal by Löwdin's method, and our own script averages over energy, so counts and shares are approximate.", "A shell's centre is the mean energy of the middle 80% of its filled states, over all its element's atoms, and its marks are the means around their 10% and 90% points. Its count includes its share of the bonds, so a formally empty shell has one too.", "In reality the 5f states of U are much changed by spin–orbit coupling and by correlation, which are left out, so their figures are only a rough guide.", "The shares of the highest filled and the lowest empty state are means over any states that are degenerate with them. Those within 0.3 eV can differ, since a flatter band nearby can outweigh that state.", "The rest of the states lies in shells that aren't named, such as most elements' outer s, or in no orbital, as between the atoms. Most metals' empty p shells aren't projected on, so their neighbours' counts and shares take in part of that weight.", "The d shells of Ce and U are wide enough to take in part of the neighbours' states, so their weight in the filled states can be too high.", "These states are calculated without spin–orbit coupling, which would split Ce 4f, and could mix or swap the make-up of the band edges.", "The remaining notes are on the crystal's structure and ground state.", "r²SCAN leaves the 4f electron of trivalent Ce at the Fermi level, which can make an insulator a metal. A partly filled 4f shell has several states in r²SCAN, and a calculation can end in one that is up to 0.1 eV per atom above the lowest.", "A partly filled 5f shell has several states in r²SCAN, and a calculation can end in one that is up to 0.1 eV per atom above the lowest, with another gap and another ranking of the magnetic orders.", "The ground state's moments on uranium are the spins alone, without the orbital moments that spin–orbit coupling brings. The real moments on uranium, and their order, may be quite different, or they may vanish.", "r²SCAN puts the filled 5f levels of uranium too high and the empty ones too low, so the real gap may be much wider than r²SCAN's.", "r²SCAN can choose the wrong magnetic order, or give one to a crystal that really has none."], "caution": "The crystal's structure or ground state is in some doubt; see the notes after the results.", "structure": {"cell": {"a": 7.157, "b": 4.127, "c": 7.05, "beta": 109.7}, "sites": [["Na", "1a", 0, 0, 0], ["Na", "1e", 0.5, 0.5, 0], ["Ce", "1f", 0, 0.5, 0.5], ["U", "1g", 0.5, 0, 0.5], ["S", "2m", 0.2496, 0, 0.7355], ["S", "2n", 0.2593, 0.5, 0.2661]], "relaxed_in": "r²SCAN", "starting_structure": "a calculated one from the Alexandria database"}, "values": {"filled_shells": {"Ce 5d": {"electrons_per_atom": 1.7, "centre_eV": null, "lower_mark_eV": null, "upper_mark_eV": -2.7}, "Ce 4f": {"electrons_per_atom": 1.2, "centre_eV": -0.7, "lower_mark_eV": -3.1, "upper_mark_eV": -0.3}, "U 6d": {"electrons_per_atom": 2.0, "centre_eV": null, "lower_mark_eV": null, "upper_mark_eV": -3.3}, "U 5f": {"electrons_per_atom": 3.1, "centre_eV": -0.6, "lower_mark_eV": -2.9, "upper_mark_eV": -0.2}, "S 3p": {"electrons_per_atom": 4.8, "centre_eV": -3.81, "lower_mark_eV": -4.8, "upper_mark_eV": -3.0}}, "shares_within_0.3_eV_of_the_valence_band_top_percent": {"U 5f": 82, "Ce 4f": 6, "S 3p": 6, "U 6d": 2, "Ce 5d": 2, "the rest": 2}, "shares_within_0.3_eV_of_the_conduction_band_bottom_percent": {"U 6d": 31, "Ce 5d": 28, "Ce 4f": 19, "S 3p": 8, "U 5f": 6, "the rest": 8}, "shares_of_the_highest_filled_state_percent": {"U 5f": 84, "S 3p": 10, "Ce 4f": 5, "the rest": 1}, "shares_of_the_lowest_empty_state_percent": {"U 6d": 46, "Ce 5d": 35, "S 3p": 10, "the rest": 9}, "other_spins_edge_below_the_valence_band_top_eV": 2.76, "other_spins_edge_above_the_conduction_band_bottom_eV": 0.41, "top_and_bottom_have_opposite_spins": false}, "ground_state": {"method": "r²SCAN", "program": "our DFT code", "energy_above_hull_meV_per_atom": 0, "magnetic_order": "ferromagnetic", "kind_of_order_is_decided_in_this_method": false}, "notes_on_the_results": {"notes": ["Part of Ce 5d lies far down, among the s bands, which pull its lower mark down to −12.8 eV, and can pull its centre too, which comes out at −4.94 eV, so neither is given as a value.", "Part of U 6d lies far down, among the s bands, which pull its lower mark down to −13.5 eV, and can pull its centre too, which comes out at −5.46 eV, so neither is given as a value.", "Energies are from the valence-band top, and states are counted down to −12 eV, or −17 for Ce 5d, U 6d and S 3p. A shell may have gaps between its marks, so its centre is a mean and needn't be a level. Weight in a distant band can pull a mark far out, and the centre too.", "The remaining notes are on the crystal's structure and ground state.", "The magnetic order is undecided, since an order that lay near or below parallel spins in rougher runs has no final run on this structure."]}, "run_times": {"this_property": ["Our DFT code, r²SCAN single point with density of states, with its SCF unconverged (16 atoms, 180 k-points, 648-point k-mesh for the density of states, spin-polarised): 7.8 min on 16 vCPUs (Intel Xeon).", "Our DFT code, r²SCAN single point with density of states (16 atoms, 180 k-points, 648-point k-mesh for the density of states, spin-polarised): 14 min on 32 vCPUs (Intel Xeon).", "Together these used 9.6 vCPU-hours."]}}